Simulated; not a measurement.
{"material": "amorphous Nb₁O₁.₈₂N₀.₄₅ on monolayer MoSe₂", "family": "amorphous insulators on monolayer channels", "design": {"channel": "MoSe2", "host": "Nb", "guest": null, "share": 0.1, "nitrogen": 0.2}, "what": "one periodic stack of amorphous Nb₁O₁.₈₂N₀.₄₅ and monolayer MoSe₂, with two interfaces", "formula": "Mo12Nb37H8N17O71Se24", "method": "A stack is periodic, with one perfect trigonal prismatic sheet of 12 formula units between the two faces of a film of the insulator. The film was melted and quenched alone by the learned potential PET-MAD, with every mass set to 25 u, and four hydrogens on each face, which extra anions balance (two H₂O in an oxide). Restraints kept it within 21 Å, the anions apart, and each hydrogen on an anion near its face. That potential, with D3's dispersion, laid the sheet on the film and set the stack's height. Then r²SCAN+rVV10 relaxed its atoms for up to about eight steps at Γ, and r²SCAN at one other k-point lined up the sheet and the film's middle by the potentials at their atoms. The insulator's edges are medians over 6 cells of the glass alone, which PET-MAD quenched and r²SCAN relaxed. They are from PBE0 with 1/ε∞ of exact exchange, in one snapshot of PET-MAD's zero-point and 300 K vibrations. The sheet is cut from the 2H crystal, as r²SCAN+rVV10 relaxes that. Its edges are the free sheet's in HSE06, each moved as spin–orbit coupling moves r²SCAN's. The code is our DFT code, but for the crystal, the spin–orbit shifts and the glass's ε∞, which are VASP's.", "check_against_measurements": {"summary": "This method failed its check, against 20 barriers for holes by photoemission on MoS₂ and WS₂ of one or more layers. A change of insulator was 1.31 eV off (root mean square), where 0.5 was allowed and predicting no change gives 1.28. The values were 1.0 eV off, and the worst, one each of TiO₂ and ZnO, 2.5 eV. Three changes of channel on silica were 0.95 eV off, against 0.57. Six conduction edges by internal photoemission were from 0.4 eV too low to 1.4 eV too high. These figures are from before hydrogen was tethered to the anions in the melt. The channel's gap, which the barrier for electrons subtracts, is unchecked, as are the density, the permittivity and the bonds.", "properties": {}}, "caveats": ["The barriers rest on the dipoles of the film's faces, which the potential and the assumed amount of hydrogen set, and the standard errors leave that out. The potential feels no long-range field, and nothing keeps a film unpolarised. So a stack's barriers are for the film's middle, between faces whose own can differ by 2 eV. An insulator that is grown on a sheet may meet it quite differently, and its screening of the sheet's gap isn't included.", "A stack has a gap if r²SCAN gives it over 0.3 eV at its one k-point. The others are averaged in, and the mean is unsound if they are the majority.", "By our own rule, a cell is partly crystallised if its cations' strongest Bragg peak is over half a perfect crystal's. Glassy ones have 0.15 to 0.4 of it, and some lie between.", "The hybrid's gaps of these glasses can miss those of real films by about 2 eV either way. Silica's is 9.9 eV against a measured 8.9 (Afanas'ev and Stesmans, 2000).", "The quick quench leaves defects in some films, such as molecules of water, or silicon with under four anions."], "this_stack": {"electron_barrier_ev": -0.058, "hole_barrier_ev": 2.001, "r2scan_gap_at_one_k_point_ev": 1.413}, "mean_of_all_stacks": {"electron_barrier_ev": -0.264, "hole_barrier_ev": 2.208, "percent_with_a_gap": 93.75}, "partly_crystallised": false, "strongest_bragg_peak_of_the_cations": 0.309, "closest_pair_across_without_hydrogen": {"atoms": "Se–Nb", "angstrom": 2.94}, "hydrogens_on_no_anion": 0, "oxygens_with_two_or_more_hydrogens": 1, "quench_ps": 14.7, "structure_from_learned_potential": {"lattice_angstrom": [[11.46, 0.0, 0.0], [-5.73, 9.924, 0.0], [0.0, 0.0, 25.529]], "sites_fractional": [["Mo", 0.1515, 0.6487, 0.0565], ["Se", 0.8181, 0.3151, 0.9907], ["Se", 0.818, 0.3138, 0.1205], ["Mo", 0.3192, 0.9816, 0.0567], ["Se", 0.9851, 0.6481, 0.992], ["Se", 0.9848, 0.6474, 0.1218], ["Mo", 0.1524, 0.1489, 0.0558], ["Se", 0.8193, 0.8142, 0.9913], ["Se", 0.8168, 0.814, 0.1213], ["Mo", 0.3201, 0.4815, 0.0548], ["Se", 0.985, 0.147, 0.9906], ["Se", 0.9852, 0.1477, 0.1205], ["Mo", 0.4848, 0.8145, 0.0558], ["Se", 0.1513, 0.4821, 0.9909], ["Se", 0.1506, 0.4774, 0.119], ["Mo", 0.4868, 0.3147, 0.0549], ["Se", 0.1495, 0.9789, 0.9932], ["Se", 0.1519, 0.9827, 0.1211], ["Mo", 0.6522, 0.6477, 0.0557], ["Se", 0.3192, 0.3144, 0.9899], ["Se", 0.3218, 0.316, 0.1189], ["Mo", 0.8186, 0.9807, 0.056], ["Se", 0.4862, 0.6491, 0.9902], ["Se", 0.4855, 0.6477, 0.1199], ["Mo", 0.6517, 0.1479, 0.0558], ["Se", 0.3176, 0.8147, 0.9912], ["Se", 0.3188, 0.8149, 0.1214], ["Mo", 0.8184, 0.4813, 0.0563], ["Se", 0.4854, 0.1467, 0.9909], ["Se", 0.4859, 0.149, 0.1209], ["Mo", 0.9836, 0.8131, 0.0572], ["Se", 0.6535, 0.4822, 0.9906], ["Se", 0.6513, 0.4809, 0.1206], ["Mo", 0.9834, 0.3125, 0.0552], ["Se", 0.652, 0.9808, 0.991], ["Se", 0.6513, 0.9809, 0.1205], ["Nb", 0.2657, 0.15, 0.2772], ["O", 0.0774, 0.8166, 0.7698], ["O", 0.8009, 0.9212, 0.4841], ["Nb", 0.5312, 0.4475, 0.5616], ["O", 0.8855, 0.9079, 0.3737], ["O", 0.2319, 0.1356, 0.4405], ["O", 0.9116, 0.4108, 0.4474], ["O", 0.7321, 0.5521, 0.2612], ["Nb", 0.6388, 0.1712, 0.7447], ["Nb", 0.4584, 0.85, 0.8067], ["O", 0.227, 0.4109, 0.599], ["Nb", 0.3448, 0.4458, 0.6798], ["O", 0.8291, 0.0881, 0.2934], ["O", 0.7511, 0.1023, 0.735], ["N", 0.3042, 0.0977, 0.346], ["Nb", 0.1219, 0.6963, 0.8215], ["O", 0.2944, 0.2669, 0.6779], ["Nb", 0.6531, 0.9731, 0.4766], ["O", 0.4777, 0.2327, 0.7318], ["O", 0.8828, 0.0341, 0.6587], ["O", 0.4446, 0.6714, 0.3694], ["Nb", 0.4073, 0.2804, 0.4565], ["Nb", 0.1498, 0.2705, 0.5475], ["Nb", 0.814, 0.71, 0.6374], ["O", 0.2652, 0.5305, 0.4324], ["O", 0.8052, 0.826, 0.588], ["O", 0.967, 0.2789, 0.8013], ["Nb", 0.7452, 0.9274, 0.7168], ["O", 0.2921, 0.5836, 0.2216], ["Nb", 0.1126, 0.0382, 0.384], ["Nb", 0.3662, 0.6097, 0.5742], ["Nb", 0.8663, 0.4667, 0.7179], ["Nb", 0.2639, 0.6083, 0.352], ["O", 0.3343, 0.621, 0.6547], ["O", 0.9207, 0.4611, 0.3061], ["N", 0.5669, 0.3452, 0.5098], ["N", 0.2856, 0.0564, 0.8771], ["O", 0.994, 0.8518, 0.6673], ["Nb", 0.0998, 0.5023, 0.4674], ["O", 0.0318, 0.1462, 0.4016], ["O", 0.2898, 0.8474, 0.8387], ["Nb", 0.1581, 0.8705, 0.6215], ["O", 0.4319, 0.4285, 0.424], ["O", 0.5387, 0.0486, 0.7978], ["O", 0.7253, 0.7615, 0.6865], ["O", 0.4812, 0.294, 0.613], ["O", 0.193, 0.4366, 0.3147], ["O", 0.8187, 0.6803, 0.4928], ["N", 0.4942, 0.011, 0.5146], ["N", 0.6671, 0.1862, 0.5908], ["O", 0.2341, 0.2871, 0.2329], ["Nb", 0.173, 0.4042, 0.2437], ["Nb", 0.2904, 0.918, 0.3106], ["Nb", 0.5476, 0.9913, 0.6106], ["Nb", 0.8699, 0.0161, 0.5878], ["O", 0.894, 0.6289, 0.3959], ["O", 0.1468, 0.5468, 0.8449], ["O", 0.4417, 0.4692, 0.7409], ["O", 0.6994, 0.9898, 0.5588], ["O", 0.4897, 0.1999, 0.4186], ["O", 0.7389, 0.1783, 0.4803], ["Nb", 0.6172, 0.1988, 0.5196], ["O", 0.1222, 0.8569, 0.3537], ["N", 0.4761, 0.5685, 0.5258], ["O", 0.0384, 0.5578, 0.7552], ["N", 0.7021, 0.0019, 0.405], ["O", 0.6019, 0.8475, 0.7632], ["Nb", 0.8596, 0.073, 0.366], ["Nb", 0.9044, 0.6102, 0.5342], ["Nb", 0.0716, 0.9526, 0.737], ["N", 0.1039, 0.5905, 0.3933], ["N", 0.2616, 0.9932, 0.2499], ["N", 0.0493, 0.0862, 0.5616], ["Nb", 0.8772, 0.4592, 0.3791], ["Nb", 0.8588, 0.3267, 0.6117], ["Nb", 0.3662, 0.2919, 0.7793], ["O", 0.0104, 0.6921, 0.8673], ["N", 0.2407, 0.6128, 0.5272], ["O", 0.6927, 0.3625, 0.3683], ["N", 0.2742, 0.7368, 0.3052], ["O", 0.2065, 0.1053, 0.7736], ["Nb", 0.0905, 0.7484, 0.4181], ["O", 0.2194, 0.8682, 0.5497], ["O", 0.9877, 0.3269, 0.2317], ["O", 0.1836, 0.4387, 0.7207], ["O", 0.3717, 0.0104, 0.6146], ["O", 0.7566, 0.3034, 0.6784], ["O", 0.7497, 0.354, 0.7719], ["O", 0.8823, 0.2652, 0.3614], ["N", 0.4645, 0.2921, 0.2899], ["O", 0.4774, 0.5217, 0.6267], ["O", 0.9099, 0.9504, 0.7531], ["Nb", 0.5237, 0.2064, 0.3413], ["O", 0.7147, 0.555, 0.5874], ["O", 0.4931, 0.7943, 0.8636], ["O", 0.3221, 0.2963, 0.5274], ["O", 0.0959, 0.0915, 0.3114], ["O", 0.6179, 0.9236, 0.6579], ["N", 0.0558, 0.654, 0.4893], ["O", 0.6481, 0.6838, 0.4222], ["Nb", 0.1289, 0.4095, 0.7977], ["N", 0.9813, 0.723, 0.5909], ["O", 0.8134, 0.5811, 0.6942], ["O", 0.2819, 0.8477, 0.4391], ["O", 0.4777, 0.0236, 0.3276], ["O", 0.8603, 0.4267, 0.5536], ["Nb", 0.8267, 0.8068, 0.4414], ["O", 0.9402, 0.2337, 0.59], ["O", 0.191, 0.7592, 0.6604], ["Nb", 0.3237, 0.8203, 0.5089], ["O", 0.6743, 0.2289, 0.2813], ["O", 0.4309, 0.8064, 0.5792], ["N", 0.31, 0.7144, 0.7571], ["O", 0.2436, 0.342, 0.8145], ["O", 0.4582, 0.2998, 0.834], ["O", 0.5291, 0.0831, 0.6817], ["O", 0.989, 0.4732, 0.6583], ["O", 0.0304, 0.8822, 0.4409], ["O", 0.0813, 0.3353, 0.4955], ["Nb", 0.468, 0.6309, 0.4434], ["Nb", 0.2067, 0.6238, 0.7029], ["N", 0.4886, 0.7942, 0.4711], ["Nb", 0.846, 0.2674, 0.2877], ["O", 0.2163, 0.0186, 0.6772], ["Nb", 0.4053, 0.1612, 0.6628], ["H", 0.8003, 0.5294, 0.2703], ["H", 0.734, 0.6077, 0.2898], ["H", 0.5365, 0.3713, 0.2686], ["H", 0.297, 0.659, 0.2425], ["H", 0.2954, 0.974, 0.8635], ["H", 0.2097, 0.0565, 0.8562], ["H", 0.3716, 0.1479, 0.8698], ["H", 0.2611, 0.0444, 0.916]]}, "structure_after_r2scan": {"lattice_angstrom": [[11.46, 0.0, 0.0], [-5.73, 9.924, 0.0], [0.0, 0.0, 25.529]], "sites_fractional": [["Mo", 0.1467, 0.6031, 0.06], ["Se", 0.8135, 0.2688, 0.9937], ["Se", 0.8109, 0.2668, 0.1239], ["Mo", 0.3136, 0.9358, 0.0588], ["Se", 0.9806, 0.6016, 0.9942], ["Se", 0.979, 0.6015, 0.1252], ["Mo", 0.1462, 0.1024, 0.0588], ["Se", 0.8132, 0.768, 0.9939], ["Se", 0.8124, 0.768, 0.1244], ["Mo", 0.3156, 0.4357, 0.059], ["Se", 0.9792, 0.1019, 0.9937], ["Se", 0.9799, 0.1012, 0.1246], ["Mo", 0.4796, 0.7681, 0.059], ["Se", 0.1466, 0.4359, 0.9949], ["Se", 0.1463, 0.4323, 0.1234], ["Mo", 0.4815, 0.2685, 0.0579], ["Se", 0.1443, 0.9333, 0.9949], ["Se", 0.1464, 0.9356, 0.1241], ["Mo", 0.6463, 0.6018, 0.0589], ["Se", 0.3137, 0.2693, 0.9934], ["Se", 0.3163, 0.2677, 0.1229], ["Mo", 0.8135, 0.935, 0.0591], ["Se", 0.4802, 0.6022, 0.9935], ["Se", 0.4811, 0.6023, 0.1244], ["Mo", 0.6462, 0.1011, 0.0585], ["Se", 0.3124, 0.7678, 0.9939], ["Se", 0.3148, 0.7718, 0.1242], ["Mo", 0.8139, 0.4354, 0.0591], ["Se", 0.4803, 0.1011, 0.9931], ["Se", 0.4805, 0.1025, 0.1237], ["Mo", 0.9786, 0.7668, 0.0595], ["Se", 0.6484, 0.4365, 0.9934], ["Se", 0.6463, 0.4347, 0.124], ["Mo", 0.9782, 0.2665, 0.0592], ["Se", 0.6466, 0.9342, 0.9936], ["Se", 0.6465, 0.9351, 0.124], ["Nb", 0.2685, 0.1756, 0.2804], ["O", 0.0825, 0.8273, 0.7691], ["O", 0.7965, 0.9149, 0.4776], ["Nb", 0.5459, 0.469, 0.5612], ["O", 0.892, 0.9175, 0.3719], ["O", 0.2219, 0.1366, 0.4481], ["O", 0.9062, 0.4279, 0.4526], ["O", 0.7221, 0.5504, 0.2608], ["Nb", 0.6427, 0.185, 0.7397], ["Nb", 0.4641, 0.8641, 0.8027], ["O", 0.2205, 0.4182, 0.6013], ["Nb", 0.3372, 0.449, 0.6765], ["O", 0.8225, 0.1, 0.292], ["O", 0.7621, 0.1248, 0.7297], ["N", 0.304, 0.1164, 0.3519], ["Nb", 0.131, 0.7114, 0.8219], ["O", 0.2894, 0.2704, 0.6725], ["Nb", 0.6522, 0.9733, 0.4724], ["O", 0.4813, 0.2443, 0.7305], ["O", 0.9073, 0.054, 0.6605], ["O", 0.4398, 0.6666, 0.3653], ["Nb", 0.394, 0.2855, 0.4612], ["Nb", 0.1459, 0.283, 0.5491], ["Nb", 0.8254, 0.7308, 0.6356], ["O", 0.2632, 0.5455, 0.4309], ["O", 0.8019, 0.8404, 0.5871], ["O", 0.9751, 0.2932, 0.8031], ["Nb", 0.7609, 0.949, 0.7141], ["O", 0.2825, 0.6012, 0.222], ["Nb", 0.1112, 0.0494, 0.3873], ["Nb", 0.3789, 0.6268, 0.5741], ["Nb", 0.8715, 0.4826, 0.7159], ["Nb", 0.257, 0.6127, 0.3517], ["O", 0.3387, 0.6338, 0.6541], ["O", 0.9082, 0.4702, 0.3093], ["N", 0.5613, 0.3551, 0.5108], ["N", 0.2787, 0.0623, 0.8776], ["O", 0.0021, 0.8687, 0.6676], ["Nb", 0.0976, 0.5104, 0.4685], ["O", 0.0291, 0.1552, 0.403], ["O", 0.3009, 0.8629, 0.8367], ["Nb", 0.168, 0.8896, 0.6215], ["O", 0.4192, 0.4293, 0.4244], ["O", 0.5451, 0.0623, 0.7925], ["O", 0.7306, 0.7811, 0.6837], ["O", 0.4967, 0.3185, 0.6149], ["O", 0.1807, 0.4507, 0.3102], ["O", 0.8136, 0.6779, 0.4913], ["N", 0.4907, 0.0122, 0.512], ["N", 0.6691, 0.2063, 0.579], ["O", 0.234, 0.3048, 0.2335], ["Nb", 0.1637, 0.4172, 0.238], ["Nb", 0.2957, 0.9446, 0.3136], ["Nb", 0.5593, 0.0169, 0.6021], ["Nb", 0.8701, 0.0311, 0.5896], ["O", 0.8953, 0.6435, 0.3961], ["O", 0.1531, 0.5616, 0.8457], ["O", 0.4416, 0.4726, 0.7353], ["O", 0.7105, 0.0086, 0.5496], ["O", 0.4885, 0.2004, 0.4297], ["O", 0.7282, 0.1774, 0.4681], ["Nb", 0.6024, 0.198, 0.5042], ["O", 0.1176, 0.8761, 0.3518], ["N", 0.4849, 0.5842, 0.5239], ["O", 0.0432, 0.5653, 0.756], ["N", 0.7007, 0.9975, 0.3996], ["O", 0.6071, 0.8702, 0.7554], ["Nb", 0.8593, 0.0779, 0.3629], ["Nb", 0.9243, 0.6364, 0.5309], ["Nb", 0.0769, 0.9642, 0.7371], ["N", 0.0938, 0.589, 0.3938], ["N", 0.27, 0.0233, 0.253], ["N", 0.0443, 0.0966, 0.5613], ["Nb", 0.8734, 0.4719, 0.3828], ["Nb", 0.8531, 0.3397, 0.6085], ["Nb", 0.3694, 0.3029, 0.7791], ["O", 0.0279, 0.7167, 0.8694], ["N", 0.2411, 0.6147, 0.528], ["O", 0.6859, 0.3745, 0.3772], ["N", 0.2657, 0.7561, 0.3148], ["O", 0.211, 0.1171, 0.7742], ["Nb", 0.1027, 0.7614, 0.4107], ["O", 0.2289, 0.8718, 0.5515], ["O", 0.977, 0.3376, 0.2336], ["O", 0.1851, 0.4479, 0.7185], ["O", 0.3751, 0.0349, 0.61], ["O", 0.7503, 0.3258, 0.673], ["O", 0.7558, 0.3644, 0.7689], ["O", 0.878, 0.2721, 0.3628], ["N", 0.4632, 0.3168, 0.301], ["O", 0.471, 0.5335, 0.6222], ["O", 0.9139, 0.962, 0.754], ["Nb", 0.5233, 0.2229, 0.3486], ["O", 0.7268, 0.5721, 0.5889], ["O", 0.5063, 0.8087, 0.8578], ["O", 0.3196, 0.3105, 0.5297], ["O", 0.0983, 0.1084, 0.3135], ["O", 0.6542, 0.9671, 0.6463], ["N", 0.0788, 0.6804, 0.4871], ["O", 0.6478, 0.6796, 0.4157], ["Nb", 0.1339, 0.4278, 0.7965], ["N", 0.9906, 0.7555, 0.587], ["O", 0.8256, 0.6042, 0.6938], ["O", 0.2867, 0.8613, 0.435], ["O", 0.4786, 0.0395, 0.3358], ["O", 0.8942, 0.4633, 0.555], ["Nb", 0.8267, 0.8027, 0.4364], ["O", 0.935, 0.2438, 0.5912], ["O", 0.1942, 0.772, 0.6591], ["Nb", 0.3153, 0.8152, 0.5062], ["O", 0.6643, 0.2429, 0.2888], ["O", 0.4399, 0.8187, 0.576], ["N", 0.3133, 0.7232, 0.7553], ["O", 0.2519, 0.3614, 0.8111], ["O", 0.4588, 0.3094, 0.8342], ["O", 0.5354, 0.0969, 0.6758], ["O", 0.9903, 0.4831, 0.6593], ["O", 0.0311, 0.884, 0.4404], ["O", 0.0759, 0.3422, 0.4955], ["Nb", 0.4706, 0.6355, 0.4381], ["Nb", 0.2081, 0.6343, 0.7008], ["N", 0.4855, 0.7961, 0.4679], ["Nb", 0.8373, 0.278, 0.2906], ["O", 0.2269, 0.0289, 0.6801], ["Nb", 0.411, 0.1791, 0.6609], ["H", 0.7919, 0.5327, 0.2733], ["H", 0.729, 0.6214, 0.2831], ["H", 0.5371, 0.3907, 0.2779], ["H", 0.2845, 0.6789, 0.2386], ["H", 0.2979, 0.9868, 0.8632], ["H", 0.2078, 0.0635, 0.8536], ["H", 0.3635, 0.1561, 0.8747], ["H", 0.2427, 0.0392, 0.915]]}, "definitions": "The barrier for holes is the channel's valence edge less the insulator's, and that for electrons is the insulator's conduction edge less the channel's. By our own rule, the glass's valence edge passes over one filled level for every 20 anions, which in oxides usually puts it 0.2 to 0.7 eV under the highest, and with nitrogen can put it further. Its conduction edge passes over up to as many empty levels that are spread over fewer than ten atoms.", "run_times": ["r²SCAN and HSE06 on the channel in our DFT code, 2 runs (3 to 12 atoms): 10 to 58 s each on 16 vCPUs (AMD EPYC).", "melt, quench and vibrations of the glass with PET-MAD, 6 runs (101 atoms): 862 to 1,415 s each on 4 vCPUs (AMD EPYC, Intel Xeon).", "r²SCAN relaxation of the glass in our DFT code, 6 runs (101 atoms): 266 to 658 s each on 16 vCPUs (AMD EPYC).", "levels of the glass in our DFT code, once with HSE06 and twice with dielectric-dependent PBE0, 6 runs (101 atoms): 251 to 495 s each on 16 vCPUs (AMD EPYC, Intel Xeon).", "melt and quench of the film with PET-MAD, 16 runs (133 atoms): 826 to 2,323 s each on 4 vCPUs (AMD EPYC, Intel Xeon).", "relaxation of the sheet on the film with PET-MAD and D3, 16 runs (169 atoms): 277 to 820 s each on 4 vCPUs (AMD EPYC, Intel Xeon).", "r²SCAN+rVV10 relaxation of the stack in our DFT code, 16 runs (169 atoms): 82 to 220 s each on 16 vCPUs (AMD EPYC)."]}